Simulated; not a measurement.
{"formula": "LaO2", "space_group": "P-1", "property": "magnetic ground state among collinear orders", "method": {"name": "r²SCAN", "program": "dft", "known_error": "On insulators without a U in our tests, it told rightly whether a magnet has a net moment or is an antiferromagnet in 124 of 135, missed measured ordered moments by 0.4 μB on average, and gave an order to 9 of 22 that really have none. Its competing phases and elements may have used one too. Put on one zero, their energies agreed within 0.13 meV per atom in nine of ten, but about one magnetic run in fifty ended in another state."}, "notes": ["The moments are spins alone, and a site's is that within a sphere whose radius is about 0.4 of its atom's shortest bond.", "A label such as O1 counts that element's sites, in the structure's order.", "Where the moments lie on non-metals, the gap in r²SCAN can be far narrower than a hybrid functional's."], "caution": "Some of these results are doubtful; see the notes after them.", "structure": {"cell": {"a": 3.952, "b": 6.009, "c": 7.028, "alpha": 67.08, "beta": 74.56, "gamma": 88.49}, "sites": [["La", "1a", 0, 0, 0], ["La", "2i", 0.3592, 0.4173, 0.2987], ["O", "2i", 0.1306, 0.96, 0.5447], ["O", "2i", 0.159, 0.3787, 0.6793], ["O", "2i", 0.4868, 0.2302, 0.0439]], "relaxed_in": "r²SCAN", "starting_structure": "a calculated one from the Alexandria database"}, "values": {"magnetic_order": "ferromagnetic", "kind_of_order_is_decided_in_this_method": false, "net_moment_μB_per_formula_unit": 0.33, "magnetisation_T": 0.079, "site_moments_μB": {"O1": 0.31}, "list_of_orders": [{"order": "parallel spins", "energy_meV_per_magnetic_atom": 0}, {"order": "spins opposed in none of the O1–O1 pairs at 2.83 Å, all at 5.95 Å and none at 6.41 Å", "energy_meV_per_magnetic_atom": 0.1}, {"order": "spins opposed in none of the O1–O1 pairs at 2.83 Å, none at 5.95 Å and all at 6.41 Å", "energy_meV_per_magnetic_atom": 0.1}, {"order": "spins opposed in none of the O1–O1 pairs at 2.83 Å, all at 5.95 Å and all at 6.41 Å", "energy_meV_per_magnetic_atom": 0.2}]}, "ground_state": {"method": "r²SCAN", "program": "dft", "energy_above_hull_meV_per_atom": 70}, "notes_on_the_results": {"notes": ["By their coarse meshes of k-points, the list's energies can be several meV off.", "The crystal lies 70 meV per atom above another structure of this formula, one built by analogy with a form of NdO₂, in space group C2/m.", "The magnetic order is undecided, since the lowest states are too close to rank with confidence. One of them has opposed spins and no net moment, and the values are for another.", "This is the lowest state found from nine collinear starts. The list's distances and energies, per magnetic atom, are from rougher runs with fewer k-points, on the structure relaxed from parallel spins. With the full k-points, and relaxed only where that promised a gain, the best other state lies 0.1 meV per magnetic atom higher. The gap depends on the order: in r²SCAN and on the same k-points, another state, with opposed spins and no net moment, has a gap that is 0.08 eV wider. In the rougher runs, an opposed order at +1.9 meV per magnetic atom has a gap in r²SCAN that is 0.14 eV wider than parallel spins'. The list leaves out further states, from +1.8 up. The atoms that count as magnetic here are 1/3 of the O."]}}